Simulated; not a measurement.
{"formula": "C8H7BF4O2Si", "space_group": "P-1", "property": "spin–orbit splittings at the band edges", "method": {"name": "r²SCAN with spin–orbit coupling", "program": "dft", "known_error": "In our tests on 11 semiconductors with no atom heavier than tellurium, r²SCAN's split-off energies were typically 5% under the measured ones (in Carrier and Wei, arXiv:cond-mat/0403409), while its gaps are usually too narrow, and its spin splittings have had only one test against measurement (Sakano et al., arXiv:1205.3005)."}, "notes": ["The bands, and so the gap, were made self-consistent with spin–orbit coupling, with no atom moved.", "The crystal has an inversion, which with time reversal keeps every level twofold, so no band's spins are split.", "Coordinates of k are in the reciprocal axes of the conventional cell.", "The remaining notes are on the crystal's structure and ground state.", "In a crystal of molecules, the gap in r²SCAN+rVV10 was typically 35 to 45% narrower than by G₀W₀ in our tests."], "structure": {"cell": {"a": 6.896, "b": 8.09, "c": 9.131, "alpha": 84.35, "beta": 88.15, "gamma": 83.45}, "sites": [["H", "2i", -0.0176, 0.2218, 0.0972], ["H", "2i", 0.0356, 0.0263, 0.202], ["H", "2i", 0.1468, 0.0629, 0.0272], ["H", "2i", 0.3592, 0.9119, 0.7197], ["H", "2i", 0.4285, 0.9951, 0.8801], ["H", "2i", 0.4877, 0.9243, 0.2931], ["H", "2i", 0.4978, 0.6467, 0.0494], ["Si", "2i", 0.3051, 0.1958, 0.2134], ["B", "2i", 0.3706, 0.5064, 0.1997], ["C", "2i", 0.0976, 0.1211, 0.1267], ["C", "2i", 0.1697, 0.3399, 0.6407], ["C", "2i", 0.1853, 0.2399, 0.5247], ["C", "2i", 0.2151, 0.5033, 0.6164], ["C", "2i", 0.2477, 0.2995, 0.3869], ["C", "2i", 0.2737, 0.5658, 0.477], ["C", "2i", 0.2927, 0.4664, 0.3614], ["C", "2i", 0.4783, 0.9611, 0.7711], ["O", "2i", 0.3724, 0.3707, 0.1175], ["O", "2i", 0.4359, 0.6514, 0.1474], ["F", "2i", 0.1096, 0.2827, 0.774], ["F", "2i", 0.1373, 0.0835, 0.5511], ["F", "2i", 0.2018, 0.5992, 0.7279], ["F", "2i", 0.3126, 0.7253, 0.4601]], "relaxed_in": "r²SCAN+rVV10", "starting_structure": "a measured one from the Crystallography Open Database"}, "values": {"r²SCAN_gap_without_the_coupling_eV": 3.74, "r²SCAN_gap_with_the_coupling_eV": 3.74, "valence_top_at": "zone-boundary point k = (0.5, 0.5, 0)", "conduction_bottom_at": "zone-boundary point k = (0.5, 0, 0)", "valence_spin_splitting_meV": 0, "valence_spin_splitting_coefficient_α_eV_Å": 0, "conduction_spin_splitting_meV": 0, "conduction_spin_splitting_coefficient_α_eV_Å": 0}, "ground_state": {"method": "r²SCAN+rVV10", "program": "dft", "energy_above_hull_meV_per_atom": 436, "magnetic_order": "none"}, "notes_on_the_results": {"notes": ["Without the coupling, neither edge is a threefold level that lies clear of the other bands, so no split-off energy is given.", "The remaining notes are on the crystal's structure and ground state.", "Its volume ends 6% smaller than in the measured structure from which it began. The calculation leaves out thermal and zero-point expansion."]}, "run_times": {"this_property": ["r²SCAN single point, 2 runs (46 atoms): 8 s (24 k-points) and 15 s (80 k-points) on 16 vCPUs (AMD EPYC).", "r²SCAN single point with band energies, 3 runs (46 atoms, 24 k-points): from 9 s (bands at 15 k-points) to 18 s (bands at 85 k-points) on 16 vCPUs (AMD EPYC), summing to 39 s.", "r²SCAN+SOC single point with band energies (46 atoms, 24 k-points, with a search for the band edges over many further k-points): 20 s on 16 vCPUs (AMD EPYC).", "Together these used 22 vCPU-minutes."]}}